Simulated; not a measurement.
{"material": "A free film of polar orthorhombic (Pca2₁) ZrO2 with (010) faces, 6 layers of cations thick, at +1.5% biaxial strain, bare", "series": ["A free film of polar orthorhombic (Pca2₁) ZrO2 with (010) faces, 6 layers of cations thick, bare. What changes is the strain.", "A free film of a compound in the phase polar orthorhombic (Pca2₁) with (010) faces, 6 layers of cations thick, at +1.5% biaxial strain, bare. What changes is the compound.", "A free film of ZrO2 with faces that come from the fluorite cube's {100}, 6 layers of cations thick, at +1.5% biaxial strain, bare. What changes is the phase and its face."], "method": "Plane-wave PAW DFT in VASP 6.6.1, with static nuclei and a 600 eV cutoff, on a neutral periodic film of Zr12O24 with 14 Å of vacuum and a dipole correction. It was cut from the crystal's r²SCAN+rVV10 structure (indexed on a cell of 5.273, 5.062 and 5.085 Å at 90.0°, 90.0° and 90.0°), with a face of 5.161 × 5.352 Å at 90.0°. Energies are on a 2×2 k-mesh that is shifted off Γ. Levels are on a 2×2 one with Γ, which can miss a band's edge, and so are HSE06's energies, as differences from r²SCAN+rVV10's. One-shot HSE06 is HSE06's energy and levels on r²SCAN+rVV10's orbitals, without self-consistency. There is no vibrational energy, substrate or electrode. The learned potential PET-MAD, with an electrostatic term of ours, relaxed 182 arrangements of a face on 1 cut between the layers of cations, with the inside held, and then 26 whole films. It also relaxed 49 starts made from the forms that like films take at another thickness or strain, in a smaller cell or in a like compound. With steps from PET-MAD, r²SCAN+rVV10 relaxed 5 structures, and this is the lowest that keeps the phase. The others ended +0.12, -0.33, -0.49 and -0.87 eV from it. No larger cell was searched, and no other phase unless this film or a like one fell into it. Every atom was free, with no symmetry. The other functionals' values are single points on that structure and on its crystal's. By our own marks, a film keeps its phase if at most a twentieth of its middle layers' bonds break, as few are new, and as vectors they lie within 0.35 Å of the crystal's on average. A bond that moves by over 1.2 Å counts as broken.", "known_errors": ["r²SCAN+rVV10's bare surface energies, as means over Wulff shapes, against 17 measured on oxides, nearly all by calorimetry on powders: 28% off on average (our mark is 25%), and 7 are too large in size; the changes between them are 79% off (mark 50%), and 37 of 49 go the right way. This missed our marks. The measurements disagree too: monoclinic ZrO2 has 3.45 J/m² by its heat of solution (Radha et al., 2009), and 1.93 by that of adsorbing water (Drazin and Castro, 2015).", "r²SCAN+rVV10's shifts of the outer atoms, against 18 from diffraction on TiO2, Al2O3, MgO and ZnO: 64% off on average (our mark is 40%), and 12 are too large in size; 16 of 18 have the right sign. This missed our marks.", "The crystals' ionisation energies in HSE06, one-shot or self-consistent, against 9 from photoemission on oxides and GaN: 7% off on average (our mark is 10%), and 3 are too large in size; the changes between them are 71% off (mark 50%), and 24 of 27 go the right way. This missed our marks.", "A search with twice the effort, from another seed, found a lower form, by over 0.02 J/m², in 0 of 40 bare films that keep their phase. The largest gain was 0.00 J/m², or 0% of their mean surface energy.", "The records give the forms so found, but a film with no such start may have missed as much.", "In PBEsol, Quantum ESPRESSO's energies for each area differ from VASP's by 1.1% on average, in 82 of our bare films.", "On average over the 319 of our bare ZrO2 films that had both, one-shot HSE06 differs from self-consistent HSE06 by 0.2% in the energy for each area, +0.05 eV (+0.6%) in the ionisation energy and +0.12 eV (+2.4%) in the gap."], "doubts": ["Some of these results are doubtful; see the notes after them."], "thickness_at_the_crystal's_density_nm": 1.5, "r²SCAN+rVV10_phase": "Of the 40 bonds that its middle has as cut, it has broken 0, and it has made 0 new. As vectors they lie 0.09 Å from the crystal's. The coordination there is 6.8. So it keeps its phase. It is only metastable, as another film that was found lies 0.87 eV a cell (73 meV per cation) lower in r²SCAN+rVV10, at the same lattice. Of the 44 bonds that that one's middle has as cut, it has broken 8, and it has made 3 new. As vectors they lie 0.83 Å from the crystal's. The coordination there is 6.6. So it has left its phase, as it was cut. Of the compound's crystals that we calculated, each turned and strained to fit, the nearest to its middle is monoclinic (P2₁/c), with the atoms a root-mean-square 0.08 Å off, and the next is non-polar orthorhombic (Pbcn), at 0.36 Å.", "energies": {"about": "The film's energy over that of its crystal under the same strain, for the area of its two faces, so it's their mean.", "surface_energy_J_per_m2": {"r²SCAN+rVV10": 2.01, "r²SCAN": 1.788, "PBEsol": 1.628, "LDA": 1.836, "one-shot HSE06": 1.674, "HSE06": 1.671, "spread_as_percent_of_the_main_value": 19}, "the_compound's_usual_phase": "monoclinic (P2₁/c)", "the_film's_energy_over_that_phase's_crystal_meV_per_cation": {"r²SCAN+rVV10": 630.0, "r²SCAN": 574.9, "PBEsol": 543.3, "LDA": 610.0, "one-shot HSE06": 563.5, "HSE06": 562.9}, "its_own_crystal's_part_of_that_meV_per_cation": {"r²SCAN+rVV10": 52.3, "r²SCAN": 61.2, "PBEsol": 75.6, "LDA": 82.4, "one-shot HSE06": 82.4, "HSE06": 82.7}}, "r²SCAN+rVV10_stress": {"about": "The film's stress beyond its crystal's, as the mean of its two faces. It's positive where a face would shrink, and x is along the cell's first axis.", "surface_stress_N_per_m": {"xx": -2.55, "yy": 1.03, "xy": 0.01}, "the_crystal's_own_GPa": {"xx": 5.67, "yy": 5.16, "xy": 0.0}}, "r²SCAN+rVV10_polarisation": {"cations'_mean_shift_against_the_anions_along_x_y_and_the_normal_A": {"in_the_crystal": [-0.273, 0.0, 0.0], "in_the_film's_middle": [-0.298, 0.0, 0.0]}, "about_that_shift": "The film's is the crystal's, plus the mean change in each middle cation's offset from the centre of the 8 anions that are its nearest in the unstrained crystal.", "that_shift_in_the_middle_along_the_crystal's_as_percent_of_it": 109}, "levels_eV": {"the_top's_vacuum_over_the_bottom's": {"r²SCAN+rVV10": 0.0, "r²SCAN": 0.0, "PBEsol": 0.0, "LDA": 0.0, "HSE06": 0.0}, "about_the_edges": "Against the vacuum beside each face. The film's own edges are its last filled and first empty levels, wherever in the film they lie. The crystal's edges are those of the bulk, placed by the mean potential at the middle layers' cations, so they leave out surface states and confinement.", "the_film's_own_edges": {"r²SCAN+rVV10": {"top": {"ionisation_energy": 7.4, "electron_affinity": 3.41}, "bottom": {"ionisation_energy": 7.39, "electron_affinity": 3.41}, "gap": 3.98}, "one-shot HSE06": {"top": {"ionisation_energy": 8.13, "electron_affinity": 2.98}, "bottom": {"ionisation_energy": 8.13, "electron_affinity": 2.97}, "gap": 5.16}, "HSE06": {"top": {"ionisation_energy": 8.11, "electron_affinity": 3.06}, "bottom": {"ionisation_energy": 8.11, "electron_affinity": 3.06}, "gap": 5.05}}, "the_crystal's_edges": {"r²SCAN+rVV10": {"top": {"ionisation_energy": 7.77, "electron_affinity": 3.48}, "bottom": {"ionisation_energy": 7.77, "electron_affinity": 3.48}, "gap": 4.29}, "one-shot HSE06": {"top": {"ionisation_energy": 8.52, "electron_affinity": 3.0}, "bottom": {"ionisation_energy": 8.52, "electron_affinity": 3.0}, "gap": 5.52}, "HSE06": {"top": {"ionisation_energy": 8.53, "electron_affinity": 3.11}, "bottom": {"ionisation_energy": 8.52, "electron_affinity": 3.11}, "gap": 5.41}}}, "r²SCAN+rVV10_structure": {"about": "Coordinations are Hoppe's effective ones, with their weighted bond lengths. An anion's charge is Bader's, with its hydrogens'. A face's anions are those down to 1.2 Å under its outer layer of cations.", "space_group_within_0.05_A": "Pca2_1", "its_cut_leaves_two_like_faces": true, "the_crystal": {"coordination": 6.7, "bond_A": 2.155, "bader_charge_e": 2.68, "anions": ["4 O on 3 cations at 2.13 Å, -1.33 e", "4 O on 4 cations at 2.21 Å, -1.35 e"]}, "layers_of_cations_from_the_top": {"coordination": [5.2, 6.8, 6.8, 6.8, 6.8, 5.2], "bond_A": [2.088, 2.157, 2.164, 2.164, 2.157, 2.088], "bader_charge_e": [2.58, 2.67, 2.68, 2.68, 2.67, 2.58]}, "spacings_between_them_A": [2.233, 2.689, 2.304, 2.689, 2.233], "their_changes_from_the_crystal's_percent": [-4.4, 0.5, -1.3, 0.5, -4.3], "each_face's_anions_and_any_foreign_ones_inside": {"top": ["2 O on 2 cations at 1.98 Å, -1.22 e", "2 O on 4 cations at 2.25 Å, -1.38 e"], "bottom": ["2 O on 2 cations at 1.98 Å, -1.22 e", "2 O on 4 cations at 2.25 Å, -1.38 e"]}, "cell_A": [[5.161, 0.0, 0.0], [0.0, 5.352, 0.0], [0.0, 0.0, 28.2]], "fractional_positions": {"O": "0.9061 0.6686 0.7511; 0.4060 0.8315 0.7511; 0.9786 0.2283 0.6871; 0.4786 0.2716 0.6871; 0.9904 0.7529 0.6649; 0.4903 0.7470 0.6649; 0.1076 0.3703 0.6020; 0.6076 0.1296 0.6020; 0.1154 0.8737 0.5746; 0.6154 0.6262 0.5746; 0.4901 0.2661 0.5076; 0.9902 0.2337 0.5076; 0.9901 0.7338 0.4924; 0.4901 0.7661 0.4924; 0.6155 0.1262 0.4254; 0.1155 0.3737 0.4254; 0.1077 0.8702 0.3980; 0.6077 0.6295 0.3980; 0.4905 0.2470 0.3351; 0.9905 0.2528 0.3351; 0.4788 0.7716 0.3129; 0.9788 0.7283 0.3129; 0.4061 0.3315 0.2489; 0.9062 0.1685 0.2489", "Zr": "0.2228 0.5685 0.7154; 0.7228 0.9314 0.7154; 0.2347 0.0454 0.6362; 0.7347 0.4546 0.6362; 0.2431 0.5373 0.5408; 0.7431 0.9626 0.5408; 0.7431 0.4626 0.4592; 0.2431 0.0373 0.4592; 0.7348 0.9545 0.3638; 0.2349 0.5453 0.3638; 0.7230 0.4314 0.2846; 0.2230 0.0684 0.2846"}}, "notes_on_the_results": {"doubts": ["Any faces with which it leaves its phase are passed over, so its faces needn't be those that it has at other thicknesses.", "No barrier towards the lower film was calculated, so this one may only rest on a shoulder on the way there."]}, "run_times": ["a crystal's r²SCAN+rVV10 relaxation in VASP, with steps from PET-MAD, 11 runs (12 to 24 atoms): 274 to 1,537 s each on 16 vCPUs (AMD EPYC, Intel Xeon).", "a search of the faces with the learned potential PET-MAD, 2 runs (36 atoms): 209 to 333 s each on 16 vCPUs (Intel Xeon).", "a film's r²SCAN+rVV10 relaxation in VASP, with steps from PET-MAD, 5 runs (36 atoms): 320 to 868 s each on 16 vCPUs (AMD EPYC).", "relaxations with the learned potential PET-MAD, 7 runs (36 atoms): 30 to 75 s each on 8 vCPUs (AMD EPYC, Intel Xeon).", "a film's single points in VASP, in r²SCAN+rVV10, r²SCAN, PBEsol and the LDA, with Bader's charges by critic2 (36 atoms): 506 s on 16 vCPUs (AMD EPYC).", "a film's one-shot HSE06 single point in VASP, after one in r²SCAN+rVV10 (36 atoms): 418 s on 16 vCPUs (Intel Xeon).", "a film's HSE06 single point in VASP, after one in r²SCAN+rVV10 (36 atoms): 2,117 s on 32 vCPUs (AMD EPYC).", "a crystal's single points in VASP, in r²SCAN+rVV10, r²SCAN, PBEsol and the LDA, with Bader's charges by critic2, 2 runs (12 atoms): 230 to 241 s each on 8 vCPUs (AMD EPYC).", "a crystal's one-shot HSE06 single point in VASP, after one in r²SCAN+rVV10, 4 runs (12 atoms): 86 to 197 s each on 8 vCPUs (AMD EPYC).", "a crystal's HSE06 single point in VASP, after one in r²SCAN+rVV10, 2 runs (12 atoms): 710 to 760 s each on 16 vCPUs (AMD EPYC, Intel Xeon).", "a crystal's single points in VASP, in r²SCAN+rVV10, r²SCAN, PBEsol and the LDA, with Bader's charges by critic2, 2 runs (12 atoms): 179 to 240 s each on 16 vCPUs (AMD EPYC).", "a crystal's HSE06 single point in VASP, after one in r²SCAN+rVV10, 2 runs (12 atoms): 1,148 to 1,197 s each on 32 vCPUs (AMD EPYC).", "a crystal's r²SCAN+rVV10 relaxation in VASP, with steps from PET-MAD, 2 runs (12 atoms): 330 to 446 s each on 8 vCPUs (Intel Xeon)."]}